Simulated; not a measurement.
{"formula": "Ca4AsAt5", "space_group": "C2/m", "property": "electric field gradients and quadrupole couplings", "method": {"name": "r²SCAN+rVV10", "program": "dft", "known_error": "In our tests on 74 crystals, 83 quadrupole couplings of various elements lay typically 10% from the measured ones, and within 25% four times in five, though small ones can be far off."}, "notes": ["The gradients are for atoms at rest. Vzz is the tensor's principal value of largest size. A coupling is the size of eQVzz/h, for the isotope's tabulated quadrupole moment Q (Stone, IAEA, INDC(NDS)-0833, 2021). A site's number counts its element's sites in the structure's order.", "Spin–orbit coupling is left out, which can move the gradients at and beside At. In our tests it moved some heavy elements' by next to nothing, and Bi's in Bi₂Se₃ by over half.", "We haven't compared a gradient at At1, At2 and At3 with measurement, so the known error doesn't cover it.", "The remaining notes are on the crystal's structure and ground state.", "Nearly all the compounds of At from which the hull is built are copies of like elements' compounds, so a missing competing phase is likelier than usual.", "Spin–orbit coupling, left out unless a result names it, is strong in At. In our r²SCAN tests it raised four astatides' formation energies by 0.2 eV per At atom, lowered KAtF₄'s by as much, and narrowed the astatides' gaps by up to 0.9 eV.", "The gap in r²SCAN+rVV10 is typically 20 to 30% too narrow, by our tests.", "With spin–orbit coupling a gap in r²SCAN+rVV10 is usually too narrow, so it needn't be nearer the real one than the gap without."], "values": {"sites": {"Ca1": {"Vzz_1e21_V_per_m2": -0.73, "asymmetry": 0.31, "isotope": "43Ca", "quadrupole_coupling_size_MHz": 0.721, "highest_NQR_line_MHz": 0.153}, "Ca2": {"Vzz_1e21_V_per_m2": 1.44, "asymmetry": 0.68, "isotope": "43Ca", "quadrupole_coupling_size_MHz": 1.42, "highest_NQR_line_MHz": 0.288}, "As": {"Vzz_1e21_V_per_m2": -0.91, "asymmetry": 0.22, "Vzz_axis": "at 32° to its shortest bond (to Ca)", "isotope": "75As", "quadrupole_coupling_size_MHz": 6.83, "highest_NQR_line_MHz": 3.44}, "At1": {"Vzz_1e21_V_per_m2": -44.1, "asymmetry": 0.12}, "At2": {"Vzz_1e21_V_per_m2": 11.4, "asymmetry": 0.16}, "At3": {"Vzz_1e21_V_per_m2": 19.4, "asymmetry": 0.28}}}, "structure": {"cell": {"a": 19.652, "b": 4.441, "c": 8.916, "beta": 103.41}, "sites": [["Ca", "4i", 0.1521, 0, 0.0801], ["Ca", "4i", 0.4976, 0, 0.7796], ["As", "2a", 0, 0, 0], ["At", "2c", 0, 0, 0.5], ["At", "4i", 0.3299, 0, 0.6565], ["At", "4i", 0.3303, 0, 0.175]], "relaxed_in": "r²SCAN+rVV10", "starting_structure": "a guess, made by putting other elements into another crystal's structure, with its cell estimated from like compounds, by learned potentials and a fit to DFT's volumes"}, "ground_state": {"method": "r²SCAN+rVV10", "program": "dft", "energy_above_hull_meV_per_atom": 10, "magnetic_order": "none"}, "notes_on_the_results": {"notes": ["By Löwdin's projections, As's p orbital along the axis of Vzz holds 1.47 electrons, and the two across it 1.46 each on average. These counts move charge from anions to cations, so they compare only between sites with like neighbours, and to about 0.03 electron. In our tests an imbalance of under 0.2 electron followed the gradient poorly."]}, "run_times": {"this_property": ["r²SCAN+rVV10 single point with electric field gradients (10 atoms, 120 k-points): 15 s on 16 vCPUs (Intel Xeon).", "r²SCAN+rVV10 single point (10 atoms, 120 k-points): 26 s on 16 vCPUs (Intel Xeon).", "Together these used 11 vCPU-minutes."]}}